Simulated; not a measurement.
{"formula": "Ag8P", "space_group": "I4/mmm", "property": "Bader charges", "method": {"name": "r²SCAN, with Bader's analysis of the density", "program": "our DFT code", "known_error": "In our tests on over 100 crystals, our DFT code's and VASP's mean charges of an element differed by 0.01 e in the median, and by about 0.3 e at most, in perchlorates, where our DFT code's match a calculation with all the electrons."}, "notes": ["A Bader charge is not an oxidation state: in a salt it's usually smaller, and in an alloy it also counts how the atoms share the space.", "Our own script averages the atoms' charges, and gives any maximum of the density on a bond between two like atoms of a non-metal or metalloid to those atoms.", "Electrons between the atoms, as in an electride, count as an atom's unless the density has a maximum there."], "structure": {"cell": {"a": 8.674, "c": 4.092}, "sites": [["Ag", "8h", 0.3345, 0.3345, 0], ["Ag", "8i", 0.3322, 0, 0], ["P", "2a", 0, 0, 0]], "relaxed_in": "r²SCAN", "starting_structure": "a calculated one from the Alexandria database"}, "values": {"mean_charges_e": {"Ag": 0.06, "P": -0.49}, "mean_basin_volumes_Å3": {"Ag": 16.9, "P": 18.7}}, "ground_state": {"method": "r²SCAN", "program": "our DFT code", "energy_above_hull_meV_per_atom": 95, "magnetic_order": "none"}, "run_times": {"this_property": ["Our DFT code, r²SCAN single point with Bader charges (9 atoms, 648 k-points): 64 s on 4 vCPUs (Intel Xeon)."]}}